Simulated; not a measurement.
{"formula": "Ag3FeF7", "space_group": "Cm", "property": "a calculation that gave no result", "of": {"calculation": "a fit to the energies of spin orders", "settings": {"transition": "Curie"}}, "method": {"name": "a fit to the energies of spin orders, for the crystal as relaxed in r²SCAN+U (U = 2.5 eV on Fe)", "program": "The DFT code for the ground state"}, "notes": ["The remaining notes are on the crystal's structure and ground state.", "In our tests on five chlorides and bromides, the gap in r²SCAN with a U was up to 1.5 eV too narrow. We have tested no fluoride, whose gap may be several eV too narrow.", "r²SCAN+U can choose the wrong magnetic order, or give one to a crystal that really has none."], "caution": "The crystal's structure or ground state is in some doubt; see the notes after the results.", "structure": {"cell": {"a": 7.988, "b": 7.495, "c": 6.002, "beta": 122.99}, "sites": [["Ag", "2a", 0, 0, 0], ["Ag", "4b", 0.0105, 0.2532, 0.5564], ["Fe", "2a", 0.5079, 0, 1.0563], ["F", "2a", 0.3519, 0, 0.2154], ["F", "2a", 0.6214, 0, 0.8317], ["F", "2a", 1.006, 0, 0.3991], ["F", "4b", 0.1747, 0.3153, 0.2946], ["F", "4b", 0.3447, 0.1969, 0.8261]], "relaxed_in": "r²SCAN+U (U = 2.5 eV on Fe)", "starting_structure": "a calculated one from the Alexandria database"}, "ground_state": {"method": "r²SCAN+U", "program": "dft", "energy_above_hull_meV_per_atom": 33, "magnetic_order": "ferrimagnetic"}, "notes_on_the_results": {"notes": ["The calculation in r²SCAN+U (U = 2.5 eV on Fe) gave no ordering temperature. The couplings were to be fitted to the energies of collinear orders. 15 runs were made, in cells of up to 22 atoms, of which 2 are left out, for moments that changed their sizes or directions. The k-meshes have 60 to 120 points. That leaves too few to fix the couplings, so there are no values. Spins that turn over or change size with their order don't follow a Heisenberg model.", "The remaining notes are on the crystal's structure and ground state.", "The crystal's relaxation moved far from the starting structure.", "Another structure of this formula, one built by analogy with a form of Ag₂NiFeF₇, in space group Cmmm, lies 30 meV per atom below the crystal."]}, "run_times": {"this_calculation": ["r²SCAN+U single point, 2 runs (11 atoms, 120 k-points, spin-polarised): 20 to 21 s each on 4 vCPUs (AMD EPYC).", "r²SCAN+U single point, 13 runs (spin-polarised): from 16 s (22 atoms, 72 k-points) to 35 s (22 atoms, 80 k-points) on 16 vCPUs, summing to 5.2 min.", "Together these used 87 vCPU-minutes."]}}